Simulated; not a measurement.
{"property": "segregation of a dopant, solute or vacancy to a planar fault", "host": "Al", "host_structure": "fcc", "fault": "intrinsic stacking fault on (1 1 1)", "guest": "Ni on a site of Al", "series": ["Guests on sites of Al at the intrinsic stacking fault on (1 1 1) in fcc Al"], "definition": "A segregation energy is that of the cell with the guest at a site, less that with it at the reference, 12.7 Å from the fault's middle. A negative one means that the fault binds the guest.", "method": "r²SCAN in VASP 6.6.1, with plane waves and PAW, in a fixed periodic cell of 132 sites, in which the faults lie 25 Å apart and the guest 9.8 Å from its images. The learned potential PET-MAD, which knows no charge, relaxed 15 starts, with the guest or its neighbours pushed off each site. r²SCAN relaxed every atom, from each ideal site, with no shake to break a start's symmetry. It took the PAW files Al and Ni, and our own optimiser moved the atoms. Any Bader charges are critic2's, on VASP's grid, and any moments are within the PAW spheres. The plane waves had a cutoff of 350 eV, with Gaussian smearing of 0.2 eV, and energies are taken to zero width. It was relaxed on 4×4×1 k-points, and its energy is on 10×10×3. Each final structure was run with and without spin, on the coarser mesh, and the lower state kept. PBEsol and RPBE repeated the main sites as single points on r²SCAN's structures, at 350 and 350 eV. The structures were scaled by 1.007 for PBEsol and 1.018 for RPBE, which brings the pure host to that functional's own volume. There is no spin–orbit coupling, and no vibration or temperature. Neighbours are listed out to 3.44 Å, or to 1.22 times the nearest one's distance if that is more. The clean fault's and the perfect crystal's values are from smaller cells, with their own meshes and cutoffs.", "known_errors": "No segregation energy has been checked directly. The changes that they imply in an intrinsic fault's energy missed their check against four measured alloys of Cu and Ag, with 5 to 10% of solute: all fell, as measured, but the median error was 75% (8 mJ/m²), and the three of Cu fell too far. Wider or longer cells, or denser k-meshes, moved the energies of ten substitutional solutes in nonmagnetic elemental metals by 0.005 eV (5%) on average, and at most by 0.02. Larger cells weren't tried in compounds. A search with three times the starts and no symmetry changed one of 13 cases drawn at random, none of them an interstitial, by over 0.01 eV. That was Ni in TiN, by 0.06, which can leave its site in several directions. A metal's expansion is an estimate, corrected by the finer mesh's stress and a guessed stiffness, and can differ by 0.05 Å from its relaxed structure's. Any checks and tests that are quoted were made in another program, our DFT code, on like cells. On six nonmagnetic solutes in metals, the two programs' segregation energies differed on average by 0.005 eV (6%) in r²SCAN, and 0.006 (9%) in PBEsol and RPBE.", "segregation_energy_on_the_site_nearest_the_fault's_middle_eV": {"r2SCAN": 0.061, "PBEsol": 0.073, "RPBE": 0.07}, "agreement": "The methods agree on the sign. They span 0.012, or 18% of their mean size.", "lowest_site_near_the_fault": {"height_ang": -5.78, "segregation_energy_eV": {"r2SCAN": -0.033, "PBEsol": -0.044, "RPBE": -0.046}}, "sites": [{"height_ang": -1.17, "segregation_energy_eV": {"r2SCAN": 0.061, "PBEsol": 0.073, "RPBE": 0.07}, "r2SCAN": {"without_the_guest": {"stacking": "hexagonal", "neighbours_ang": "6 Al at 2.821, 3 Al at 2.832, 3 Al at 2.846"}, "neighbours_ang": "3 Al at 2.650, 6 Al at 2.753, 3 Al at 2.866", "move_off_the_site_ang": 0.12, "bader_charge_e": -1.2, "segregation_on_the_coarser_mesh_eV": 0.093}}, {"height_ang": -3.48, "segregation_energy_eV": {"r2SCAN": 0.082, "PBEsol": 0.074, "RPBE": 0.068}, "r2SCAN": {"without_the_guest": {"stacking": "cubic", "neighbours_ang": "3 Al at 2.816, 6 Al at 2.821, 3 Al at 2.832"}, "neighbours_ang": "3 Al at 2.648, 6 Al at 2.750, 3 Al at 2.855", "move_off_the_site_ang": 0.12, "bader_charge_e": -1.1, "segregation_on_the_coarser_mesh_eV": 0.111}}, {"height_ang": -5.78, "segregation_energy_eV": {"r2SCAN": -0.033, "PBEsol": -0.044, "RPBE": -0.046}, "r2SCAN": {"without_the_guest": {"stacking": "cubic", "neighbours_ang": "3 Al at 2.816, 9 Al at 2.821"}, "neighbours_ang": "3 Al at 2.712, 6 Al at 2.749, 3 Al at 2.766", "move_off_the_site_ang": 0.04, "bader_charge_e": -1.0, "segregation_on_the_coarser_mesh_eV": -0.029}}, {"height_ang": -10.39, "segregation_energy_eV": {"r2SCAN": -0.014}, "r2SCAN": {"without_the_guest": {"stacking": "cubic", "neighbours_ang": "12 Al at 2.822"}, "neighbours_ang": "3 Al at 2.734, 9 Al at 2.749", "move_off_the_site_ang": 0.01, "bader_charge_e": -1.0, "segregation_on_the_coarser_mesh_eV": -0.009}}, {"height_ang": -12.69, "role": "the reference", "stands_at_eV": 0.0, "r2SCAN": {"without_the_guest": {"stacking": "cubic", "neighbours_ang": "12 Al at 2.822"}, "neighbours_ang": "6 Al at 2.742, 6 Al at 2.749", "move_off_the_site_ang": 0.0, "bader_charge_e": -1.0}}], "change_in_the_fault's_energy_for_each_percent_of_those_sites_mJ_per_m2": {"about": "It's an estimate for dilute guests spread at random, with no segregation. One part sums the energies on the 6 atomic planes of Al nearest the fault, and is uncertain by about 2.0, from the reference alone. The other is from the clean fault's energies in our DFT code under biaxial strains of ±2%, as each per cent changes the lattice by −0.182%, taken as alike along all axes.", "r2SCAN": 5.2, "its_parts": {"from_the_sites": 5.1, "from_the_lattice": 0.0}}, "relaxation_volume_at_the_reference_from_the_cell's_pressure_r2SCAN_ang3": -8.7, "clean_fault_r2SCAN": {"energy_mJ_per_m2": 161, "expansion_along_the_normal_ang": 0.05, "volume_for_each_site_ang3": 15.9}, "perfect_crystal_r2SCAN": {"space_group": "Fm-3m (225)", "unstrained_cell_to_which_the_indices_refer": {"a_ang": 3.989, "b_ang": 3.989, "c_ang": 3.989, "alpha": 90.0, "beta": 90.0, "gamma": 90.0}, "bulk_modulus_at_fixed_shape_and_sites_GPa": 93}, "structures_r2SCAN": {"about": "The atoms are those nearest the guest, in Å from it, with z along the fault's normal.", "cell_ang": [[8.462, -4.885, 0.0], [0.0, 9.771, 0.0], [0.0, 0.0, 25.387]], "at_a_height_of_-1.17_ang": ["Ni 0.000 0.000 0.000", "Al 1.377 0.795 -2.120", "Al 0.000 -1.591 -2.120", "Al -1.377 0.795 -2.120", "Al 1.364 2.388 0.125", "Al 2.750 -0.013 0.125", "Al -1.386 -2.375 0.125", "Al 1.386 -2.375 0.125", "Al -2.750 -0.013 0.125", "Al -1.364 2.388 0.125", "Al 1.377 0.795 2.384", "Al 0.000 -1.590 2.384", "Al -1.377 0.795 2.384", "Al -2.845 -1.642 -2.181", "Al 2.845 -1.642 -2.181", "Al 0.000 3.285 -2.181", "Al -2.832 -1.635 2.448", "Al 2.832 -1.635 2.448", "Al 0.000 3.271 2.448", "Al 0.000 0.000 4.723", "Al -1.409 -0.814 -4.447", "Al 0.000 1.628 -4.447", "Al 1.409 -0.814 -4.447", "Al 2.799 3.244 -2.161", "Al 4.209 0.802 -2.161", "Al -1.410 -4.046 -2.161", "Al 1.410 -4.046 -2.161", "Al -4.209 0.802 -2.161", "Al -2.799 3.244 -2.161", "Al 4.229 2.442 0.128"], "at_the_reference": ["Ni 0.000 0.000 0.000", "Al 1.373 0.793 -2.237", "Al -1.373 -0.793 2.237", "Al 1.373 -0.793 2.237", "Al 0.000 -1.586 -2.237", "Al 0.000 1.586 2.237", "Al -1.373 0.793 -2.237", "Al 1.375 2.381 0.000", "Al 2.749 0.000 0.000", "Al -1.375 -2.381 0.000", "Al 1.375 -2.381 0.000", "Al -2.749 0.000 0.000", "Al -1.375 2.381 0.000", "Al 2.838 1.639 2.298", "Al -2.838 -1.639 -2.298", "Al 0.000 -3.277 2.298", "Al 2.838 -1.639 -2.298", "Al -2.838 1.639 2.298", "Al 0.000 3.277 -2.298", "Al 1.408 0.813 4.570", "Al -1.408 -0.813 -4.570", "Al 0.000 -1.626 4.570", "Al 1.408 -0.813 -4.570", "Al -1.408 0.813 4.570", "Al 0.000 1.626 -4.570", "Al -4.210 -0.804 2.286", "Al 2.801 3.244 -2.286", "Al -2.801 -3.244 2.286", "Al 4.210 0.804 -2.286", "Al -1.409 -4.048 -2.286"]}, "run_times": ["r²SCAN relaxation of the perfect crystal, in VASP (1 atoms): 258 s on 16 vCPUs (AMD EPYC).", "r²SCAN relaxation of a fault, with single points of it and of the perfect crystal, in VASP (11 atoms): 968 s on 32 vCPUs (AMD EPYC).", "a search of a guest's sites and forms on the learned potential PET-MAD (132 atoms): 52 s on 16 vCPUs (AMD EPYC).", "r²SCAN runs of the wide cell without a guest, in VASP, 2 runs (132 atoms): 3,162 to 4,060 s each on 32 vCPUs (AMD EPYC).", "r²SCAN relaxation and single point of a guest at one site, in VASP, 5 runs (132 atoms): 3,809 to 6,106 s each on 32 vCPUs (AMD EPYC).", "PBEsol search for the perfect crystal's volume, in VASP (1 atoms): 50 s on 16 vCPUs (AMD EPYC).", "PBEsol single points on r²SCAN's structures, in VASP, 4 runs (132 atoms): 2,395 to 4,824 s each on 32 vCPUs (AMD EPYC).", "RPBE search for the perfect crystal's volume, in VASP (1 atoms): 55 s on 16 vCPUs (AMD EPYC).", "RPBE single points on r²SCAN's structures, in VASP, 4 runs (132 atoms): 1,994 to 3,462 s each on 32 vCPUs (AMD EPYC, Intel Xeon)."]}